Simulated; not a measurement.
{"formula": "In2TeO6", "space_group": "Pnnm", "property": "refractive index and optical absorption", "method": {"name": "r²SCAN by independent particles, moved to HSE06's gap, without excitons, local fields, phonons or spin–orbit coupling", "program": "dft", "known_error": "In our tests on 54 crystals with direct gaps over 1.2 eV, it missed the refractive index measured below the gap by 3% on average, while Abbe numbers were about a quarter too high, and absorption near the edge was often only half the measured."}, "notes": ["If p, d or f levels of Te form a band edge, spin–orbit coupling mixes them, which can brighten a weak or forbidden transition, though not one that parity forbids, and can shrink the spread between polarisations.", "The onsets share the error of HSE06's gap. In our tests on 31 oxides and halides of Zn, Cd, Ga, In, Ge, Sn or Sb, HSE06's gap was nearly always narrower than the measured one, by 0.55 eV on average.", "The remaining notes are on the crystal's structure and ground state.", "The gap of an oxide of Zn, Cd, In or tetravalent Sn in r²SCAN is often half the real one."], "values": {"refractive_index_at_long_wavelengths": 1.88, "electronic_permittivity": 3.54, "refractive_index_at_589_nm": 1.92, "refractive_index_at_589_nm_by_polarisation": {"along a": 1.88, "along b": 1.95, "along c": 1.92}, "birefringence_at_long_wavelengths": 0.067, "birefringence_at_589_nm": 0.067, "abbe_number": 33, "onset_of_direct_absorption_at_1_per_μm_eV": 4.07, "onset_above_band_gap_eV": 0.67, "onset_of_direct_absorption_at_10_per_μm_eV": 4.81, "direct_absorption_at_589_nm_per_μm": 0, "efficiency_of_an_ideal_solar_cell_0.5_μm_thick_by_direct_absorption_percent": 0.1}, "structure": {"cell": {"a": 5.071, "b": 5.405, "c": 8.764}, "sites": [["In", "4e", 0, 0, 0.1959], ["Te", "2c", 0, 0.5, 0], ["O", "4g", 0.1925, 0.1966, 0], ["O", "8h", 0.2143, 0.653, 0.1576]], "relaxed_in": "r²SCAN", "starting_structure": "a calculated one from the Alexandria database"}, "ground_state": {"method": "r²SCAN", "program": "dft", "energy_above_hull_meV_per_atom": 40, "magnetic_order": "none"}, "notes_on_the_results": {"notes": ["Every transition is moved up by 1.05 eV, which makes the least direct gap 3.40 eV, as in HSE06. That is also its band gap.", "The transition across r²SCAN's least direct gap, at Γ, is forbidden or nearly so: its Kane energy 2|p|²/m is under 0.01 eV. The first transition at that point whose mean Kane energy is 1 eV or more lies 0.66 eV higher.", "Direct absorption that is under 1 per μm, but can still matter in a thick piece, begins at the least direct gap of 3.40 eV.", "Some polarisation reaches 1 per μm at 4.03 eV, and at 4.16 eV all of them do, a spread of 0.13 eV. By axis, it is first reached at 4.06 eV along a, 4.03 eV along b and 4.16 eV along c.", "Up to 10 eV, the mean ε₂, smoothed by 0.1 eV, has a peak of 2.0 at 6.7 eV.", "The remaining notes are on the crystal's structure and ground state.", "The crystal lies 40 meV per atom above another structure of this formula, one from the Materials Project in space group P321."]}, "run_times": {"this_property": ["HSE06 single point with band energies (18 atoms, 54 k-points, bands at 6 k-points): 26 s on 16 vCPUs (AMD EPYC).", "r²SCAN single point with independent-particle optics (18 atoms, 90 k-points, 131 bands, k·p interpolation between the k-points): 67 s on 4 vCPUs (AMD EPYC).", "r²SCAN single point with independent-particle optics (18 atoms, 90 k-points, 1 k-point for the optics, 26 empty bands): 17 s on 4 vCPUs (AMD EPYC).", "Together these used 13 vCPU-minutes."]}}